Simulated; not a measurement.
{"material": "amorphous In₂₀Te₈₀", "family": "selector and phase-change alloys", "design": {"base": "Te", "second": "In", "second_percent": 20, "third": null, "third_percent": 0, "fourth": null, "fourth_percent": 0}, "nominal_atomic_percent": {"In": 20.0, "Te": 80.0}, "method": "A learned potential (a NEP) made 4 melts of about 100 atoms at 1400 K. The DFT code then cooled them on r²SCAN+rVV10's own forces, from 1200 to 300 K at 14 K/ps under 0.3 GPa, at Γ, with large-core PAW datasets, a cutoff of 300 eV, a smearing of 0.15 eV, steps of 12 fs and a loose convergence of the electrons. It then relaxed the atoms and the volume at 0 K, with its usual datasets. The load was chosen to bring six trial glasses near their measured densities when a learned potential cooled them. So fast a quench leaves more disorder than a real glass has, and the composition may really crystallise or unmix. The DFT code calculated the cells in r²SCAN+rVV10 at Γ, without spin. A cell counts as relaxed if no force is over 0.15 eV/Å. A learned potential proposes how the ions follow a strain or a field, and directions in which it slides are pinned. That can leave one cell's modulus a fifth too high. The moduli are Voigt's averages, an upper bound. Neighbours are counted within 0.4 Å of the sum of their covalent radii but not across four-membered rings, and their means are over the atoms. The mean bond length averages each kind of bond's median. The formation energy is from the elements' crystals, in the same build and at the same cutoff but on their own k-meshes, with no correction. The electrons' responses are plain r²SCAN's. ε∞ and the Born charges are by perturbation theory, on a shifted 2×2×2 mesh. The spectrum is the DFT code's, of independent electrons on a 2×2×2 mesh, with the empty bands raised by HSE06's shift. Tauc's line is fitted where α is 100,000 to 400,000 per cm. The index is at 1550 nm, from that spectrum alone. The index leaves out the defects' absorption, below the Tauc gap or under 0.25 eV in r²SCAN. From that cut up to the foot of the range of Tauc's fit, or to 0.2 eV above the cut if that is higher, ε₂ is capped by a curve of Tauc's form, (1 − cut/E)², which is scaled to meet the spectrum there, so that ε₂ falls to zero with no step. That shape is a choice. The index's standard error holds the cut and the cap still. A nearly gapless cell's index can be a fifth from the others'. The gap between a cell's HSE06 levels is left out where its gap at Γ in r²SCAN+rVV10 is under 0.25 eV, as such a cell may have a lower state with spin. In plain r²SCAN the mean gap of the cells whose HSE06 gaps are given is 0.61 eV at Γ, but 0.47 eV on the spectrum's mesh, so a gap at Γ can overstate a cell's band gap.", "check_against_measurements": "None of these values has been checked against measurements.", "density_g_per_cm3": {"mean": 5.641, "standard_error": 0.047, "cells": 4}, "youngs_modulus_gpa": null, "refractive_index": {"mean": 3.931, "standard_error": 0.088, "cells": 4}, "static_dielectric_constant": {"mean": 30.455, "standard_error": 2.055, "cells": 3}, "tauc_gap_ev": {"mean": 0.87, "standard_error": 0.065, "cells": 4}, "mean_coordination": {"mean": 2.75, "standard_error": 0.021, "cells": 4}, "mean_bond_length_angstrom": {"mean": 2.845, "standard_error": 0.003, "cells": 4}, "formation_energy_ev_per_atom": {"mean": -0.107, "standard_error": 0.003, "cells": 4}, "reuss_lower_bound_on_youngs_modulus_gpa": null, "neighbours": {"In": {"Te": {"number": 4.025, "median_distance_angstrom": 2.835}}, "Te": {"In": {"number": 1.006, "median_distance_angstrom": 2.835}, "Te": {"number": 1.425, "median_distance_angstrom": 2.858}}}, "spectrum": {"note": "Near and below the gap it includes the defect states that so fast a quench leaves. There one cell's transition can dominate, and so coarse a mesh can exaggerate it. Points that those lowest transitions dominate are left out.", "photon_energy_ev": [0.9, 1.4, 1.9, 2.4, 2.9, 3.4, 3.9], "epsilon_2": [1.971, 6.723, 13.454, 16.83, 16.397, 12.953, 9.758]}, "each_cells_hse06_gap_between_levels_at_gamma_ev": [1.081, 0.945, 0.588, null], "hse06_shift_of_the_spectrum_ev": 0.319, "each_cells_refractive_index": [3.8, 3.985, 4.15, 3.777], "notes_on_the_results": {"why_null": "Values of youngs_modulus_gpa and reuss_lower_bound_on_youngs_modulus_gpa that aren't known to be sound are left out.", "remarks": ["Cell 4 gave no response to a field. Its gap in r²SCAN is under 0.25 eV, at Γ or on a 2×2×2 mesh, which is too narrow for a response to a field.", "HSE06's highest filled and lowest empty levels at Γ may be a defect's.", "HSE06's shift is how much further apart it puts the six levels on each side of the gap, on average, than r²SCAN does.", "Tauc's line is fitted to the cells' mean r²SCAN spectrum of independent electrons, raised by HSE06's shift, where α is 100,000 to 400,000 cm⁻¹.", "The cells that have a spectrum have a mean density of 5.641 g/cm³.", "The index depends on the place and the shape of its cut. With a linear ramp from 0.2 eV below the cut to 0.2 eV above it, in place of the cap, it would be 4.021."]}, "run_times": ["melt and quench on a learned NEP in LAMMPS, and an anneal on PET-MAD-S 1.6, of which only 4 hot melts are used here, 6 runs (100 atoms): 629 to 707 s each on 4 vCPUs (Intel Xeon).", "r²SCAN+rVV10 dynamics in the DFT code, for one of a quench's four stages, 16 runs (100 atoms): 2,470 to 7,446 s each on 16 vCPUs (AMD EPYC, Intel Xeon).", "r²SCAN+rVV10 relaxation, 4 runs (100 atoms): 133 to 1,033 s each on 8 vCPUs (AMD EPYC, Intel Xeon).", "r²SCAN+rVV10 elastic constants in the DFT code, with the ions' moves proposed by the learned potential PET-MAD-S 1.6, 4 runs (100 atoms): 165 to 689 s each on 16 vCPUs (AMD EPYC, Intel Xeon).", "r²SCAN optical spectrum and HSE06 levels in the DFT code, 4 runs (100 atoms): 149 to 306 s each on 16 vCPUs (AMD EPYC, Intel Xeon).", "r²SCAN response to a field in the DFT code, 3 runs (100 atoms): 375 to 3,670 s each on 16 vCPUs (AMD EPYC, Intel Xeon).", "r²SCAN+rVV10 force constants in the DFT code, along moves proposed by the learned potential PET-MAD-S 1.6, 3 runs (100 atoms): 122 to 204 s each on 16 vCPUs (AMD EPYC, Intel Xeon)."]}